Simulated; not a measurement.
{"formula": "Rb2CeNpN4", "space_group": "P2/m", "property": "effective masses", "method": {"name": "r²SCAN without spin–orbit coupling or phonons, as the bare bands' conductivity masses, averaged over each edge's carriers at 300 K", "program": "The DFT code and BoltzTraP2 26.3.1", "known_error": "We have no test on magnets or on bands as narrow as its electrons', whose masses depend strongly on the functional, and whose real carriers often hop as small polarons."}, "notes": ["A carrier's mass is the harmonic mean over directions.", "The distance to the next band is the least at one k-point, among the states within 0.1 eV of the edge.", "The moments are held in their order, which a real crystal may have lost at 300 K. Another order, even of nearly the same energy, can halve or double a heavy mass.", "In reality an actinide's 5f bands are much changed by spin–orbit coupling and by correlation, which are left out, so the figures for any edge that is made of them are only a rough guide.", "The remaining notes are on the crystal's structure and ground state.", "A partly filled 5f shell has several states in r²SCAN, and a calculation can end in one that is up to 0.1 eV per atom above the lowest, with another gap and another ranking of the magnetic orders.", "The ground state's moments on neptunium are the spins alone, without the orbital moments that spin–orbit coupling brings. The real moments on neptunium, and their order, may be quite different, or they may vanish.", "r²SCAN puts the filled 5f levels of neptunium too high and the empty ones too low, so the real gap may be much wider than r²SCAN's.", "With spin–orbit coupling a gap in r²SCAN is usually too narrow, so it needn't be nearer the real one than the gap without.", "r²SCAN can choose the wrong magnetic order, or give one to a crystal that really has none."], "caution": "Some of these results are doubtful; see the notes after them.", "structure": {"cell": {"a": 6.093, "b": 3.61, "c": 6.943, "beta": 106.47}, "sites": [["Rb", "1a", 0, 0, 0], ["Rb", "1e", 0.5, 0.5, 0], ["Ce", "1f", 0, 0.5, 0.5], ["Np", "1g", 0.5, 0, 0.5], ["N", "2m", 0.2538, 0, 0.6521], ["N", "2n", 0.2936, 0.5, 0.3446]], "relaxed_in": "r²SCAN", "starting_structure": "a calculated one from the Alexandria database"}, "values": {"electron_mass_mₑ": 8.2, "electron_masses_by_direction_mₑ": {"along b": 4.8, "at 7° from the normal to the bc plane": 8.6, "at 7° from c": 23}, "electron_density_of_states_mass_mₑ": 5.5, "effective_density_of_conduction_states_at_300_K_per_cm3": 3.3e+20, "distance_to_the_next_conduction_band_of_its_spin_eV": 0.0, "hole_mass_mₑ": 2.1, "hole_masses_by_direction_mₑ": {"at 15° from [10−1]": 1.1, "along b": 3.8, "at 7° from [101]": 4.3}, "hole_density_of_states_mass_mₑ": 2.2, "effective_density_of_valence_states_at_300_K_per_cm3": 8e+19, "distance_to_the_next_valence_band_of_its_spin_eV": 0.28}, "ground_state": {"method": "r²SCAN", "program": "dft", "energy_above_hull_meV_per_atom": 0, "magnetic_order": "antiferromagnetic"}, "notes_on_the_results": {"notes": ["The gap of these bands, 1.10 eV, is well under HSE06's, 2.18, so their edges may be other states than the real ones, or have other shapes.", "The conduction band may be cerium's 4f, which r²SCAN misplaces.", "The magnetic cell is twice as large as the crystal's primitive cell. That folds the bands, so the next band can be the same one, brought from another wavevector."]}, "run_times": {"this_property": ["r²SCAN single point with band energies, 5 runs (16 atoms, 120 k-points, spin-polarised): from 64 s (bands at 55 k-points) to 2.6 min (bands at 320 k-points) on 16 vCPUs (Intel Xeon), summing to 8.9 min.", "BoltzTraP2, band interpolation and Boltzmann transport (16 atoms, 26 bands, 430 irreducible k-points): 12 s on 4 vCPUs (AMD EPYC).", "Together these used 2.4 vCPU-hours."]}}